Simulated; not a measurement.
{"material": "amorphous Nb₇₉Ti₂₁ oxide", "family": "optical oxide films and glasses", "design": {"base": "Nb", "second": "Ti", "second_percent": 21, "third": null, "third_percent": 0, "fourth": null, "fourth_percent": 0}, "nominal_atomic_percent": {"Nb": 23.27, "O": 70.54, "Ti": 6.19}, "method": "One cell of this glass, which learned potentials quenched from the melt and DFT then relaxed. One cell's values scatter about the glass's. Springs kept the hot anions from pairing. So fast a quench leaves more disorder than a real glass has, and the composition may really crystallise or unmix. VASP then calculated the cells in r²SCAN+rVV10 at one k-point, without spin. A cell counts as relaxed if no force is over 0.15 eV/Å. A learned potential proposes how the ions follow a strain or a field, and directions in which it slides are pinned. That can leave one cell's modulus a fifth too high. The moduli are Voigt's averages, an upper bound. Neighbours are counted within 1.32 times the cation's usual distance to its three nearest anions, and their means are over the cations. The mean bond length averages each kind of bond's median. The formation energy is from the elements' crystals and molecules, whose runs had their own cutoff and k-meshes, with no correction. The electrons' responses are plain r²SCAN's. The spectrum is of independent electrons on a finer mesh, with the empty bands raised by HSE06's shift. Tauc's line is fitted where α is 30,000 to 200,000 per cm, and no gap is given where it ends well below the cells' lowest transitions. The index is at 633 nm, from ε∞ in a finite field, with that spectrum's dispersion.", "check_against_measurements": {"summary": "Against measurements on dense films and bulk glasses of oxides and oxynitrides, this method's mean error, and its root-mean-square error in a change, were: density 1% low and 5% (45 cases); Young's modulus 18% low and 21% (29 cases); index 1% high and 3% (34 cases); dielectric constant κ 3% low and 37% (76 cases); Tauc gap 13% low and 23% (31 cases, and 1 with no value). Over amorphous materials of all sorts, they were 1% high and 2% for 50 bond lengths, and 1% high and 13% for 53 coordination numbers. No formation energy or thermal conductivity was compared.", "properties": {"density": {"bar": "met", "least_change_taken_as_resolved": "12%"}, "Young's modulus": {"bar": "missed, with an error in a change of 21% (23% among films), against a bar of 11% and 64% for predicting no change", "least_change_taken_as_resolved": "26%"}, "refractive index": {"bar": "missed, with an error in a change of 4.1% among films, against a bar of 3.5% and 19% for predicting no change", "least_change_taken_as_resolved": "7%"}, "dielectric constant κ": {"bar": "missed, with an error in a change of 37% (45% among films), against a bar of 15% and 90% for predicting no change", "least_change_taken_as_resolved": "57%"}, "Tauc gap": {"bar": "missed, with an error in a change of 23%, against a bar of 9% and 39% for predicting no change", "least_change_taken_as_resolved": "26%"}, "mean bond length": {"bar": "missed, with an error in a change of 2.7% among films, against a bar of 2% and 22% for predicting no change", "least_change_taken_as_resolved": "4%"}, "mean coordination number": {"bar": "missed, with an error in a change of 13% (15% among films), against a bar of 10% and 69% for predicting no change", "least_change_taken_as_resolved": "17%"}}}, "atoms_in_the_cell": {"Nb": 24, "O": 72, "Ti": 6}, "density_g_per_cm3": 4.585, "youngs_modulus_gpa": 94.393, "mean_coordination": 5.8, "mean_bond_length_angstrom": 1.971, "formation_energy_ev_per_atom": -2.931, "bulk_modulus_gpa": 76.739, "shear_modulus_gpa": 36.446, "failures": [], "structure_from_the_learned_potential": {"cubic_cell_side_angstrom": 11.024, "positions_angstrom": {"Nb": [[10.694, 0.736, 7.452], [10.072, 5.867, 3.144], [5.824, 7.553, 3.918], [1.648, 5.165, 5.721], [7.602, 7.559, 0.734], [2.743, 7.047, 1.166], [9.447, 2.261, 1.174], [6.854, 4.687, 4.68], [4.814, 0.549, 8.905], [3.658, 4.268, 10.961], [6.176, 7.739, 7.156], [9.095, 8.2, 8.158], [8.468, 4.957, 9.596], [10.757, 7.639, 0.031], [5.001, 10.758, 5.396], [7.388, 10.477, 2.924], [3.675, 6.392, 8.465], [2.301, 8.656, 4.397], [6.255, 2.45, 1.872], [8.239, 10.478, 10.157], [1.591, 1.509, 10.231], [4.452, 10.127, 1.346], [10.828, 0.674, 4.328], [3.155, 2.287, 4.161]], "O": [[5.585, 5.633, 3.647], [4.181, 4.351, 9.059], [3.013, 0.966, 8.933], [3.234, 5.278, 1.577], [0.401, 6.055, 1.481], [3.971, 7.661, 4.068], [3.057, 2.468, 0.038], [3.085, 5.303, 6.91], [9.843, 2.225, 4.406], [2.116, 9.054, 6.193], [8.454, 4.411, 5.815], [7.637, 8.682, 3.891], [3.56, 10.216, 4.394], [8.849, 8.438, 10.3], [10.072, 7.524, 4.091], [7.084, 8.443, 8.639], [10.7, 0.78, 2.219], [5.087, 10.652, 7.324], [3.751, 6.334, 10.371], [5.404, 2.208, 8.392], [0.849, 10.355, 8.136], [1.572, 6.872, 5.037], [2.603, 4.036, 4.549], [4.13, 1.478, 5.562], [0.371, 2.513, 0.436], [10.475, 8.225, 6.707], [10.708, 9.148, 1.22], [1.921, 7.943, 2.557], [10.925, 4.789, 4.368], [7.346, 3.936, 8.551], [7.673, 2.959, 0.697], [6.388, 7.24, 2.014], [1.582, 7.764, 10.871], [9.277, 0.764, 10.847], [4.3, 2.371, 2.782], [7.502, 9.607, 0.969], [0.903, 9.949, 3.738], [1.171, 10.968, 11.024], [5.682, 5.972, 7.861], [8.326, 5.459, 3.448], [7.311, 5.989, 10.663], [2.798, 10.58, 1.867], [5.6, 9.462, 2.897], [5.826, 0.57, 1.705], [8.104, 8.544, 6.448], [8.794, 6.322, 8.248], [6.719, 0.291, 9.701], [0.312, 4.363, 6.78], [9.171, 7.1, 1.486], [10.11, 10.578, 5.825], [1.612, 1.454, 3.689], [6.767, 3.174, 3.51], [5.751, 3.912, 6.054], [6.547, 0.292, 4.483], [5.285, 3.672, 0.739], [0.416, 1.861, 8.818], [10.843, 8.158, 9.148], [9.2, 10.403, 3.701], [4.18, 8.257, 1.06], [4.484, 10.52, 10.561], [9.161, 10.327, 8.473], [1.689, 4.58, 10.504], [4.453, 8.068, 7.908], [9.961, 3.94, 1.882], [0.712, 1.367, 6.04], [10.174, 5.901, 10.348], [9.415, 2.148, 7.123], [8.124, 1.215, 2.298], [9.589, 3.599, 10.308], [5.592, 8.862, 5.607], [2.028, 7.208, 8.28], [6.646, 6.626, 5.532]], "Ti": [[9.914, 3.436, 5.901], [1.021, 8.647, 7.631], [5.66, 3.961, 7.857], [0.808, 10.414, 1.803], [0.103, 4.49, 0.264], [9.262, 8.909, 4.992]]}}, "structure_relaxed_by_dft": {"cubic_cell_side_angstrom": 10.994, "positions_angstrom": {"Nb": [[10.624, 0.594, 7.552], [10.076, 5.95, 3.015], [5.786, 7.494, 3.901], [1.568, 5.219, 5.706], [7.63, 7.541, 0.678], [2.603, 6.934, 1.228], [9.384, 2.299, 1.267], [6.91, 4.685, 4.77], [4.699, 0.517, 8.933], [3.736, 4.167, 0.007], [6.139, 7.731, 7.171], [9.048, 8.217, 8.097], [8.481, 4.986, 9.485], [10.809, 7.672, 10.872], [4.943, 10.714, 5.451], [7.318, 10.416, 2.948], [3.669, 6.295, 8.452], [2.306, 8.723, 4.396], [6.232, 2.412, 1.982], [8.203, 10.506, 10.187], [1.63, 1.817, 10.225], [4.4, 10.002, 1.34], [10.795, 0.693, 4.328], [3.163, 2.324, 4.231]], "O": [[5.632, 5.611, 3.61], [4.266, 4.316, 9.102], [2.935, 0.999, 8.869], [3.051, 5.104, 1.567], [0.552, 6.093, 1.169], [3.927, 7.622, 4.1], [3.351, 2.283, 0.046], [3.025, 5.227, 6.986], [9.715, 2.231, 4.291], [2.288, 9.31, 6.179], [8.475, 4.28, 5.803], [7.595, 8.634, 3.898], [3.617, 10.222, 4.257], [8.872, 8.445, 10.216], [10.086, 7.612, 3.955], [7.039, 8.453, 8.663], [10.648, 0.834, 2.242], [5.047, 10.565, 7.381], [3.537, 6.201, 10.384], [5.392, 2.144, 8.366], [0.825, 10.224, 7.928], [1.516, 7.116, 5.512], [2.682, 4.073, 4.656], [4.062, 1.462, 5.644], [0.276, 2.515, 0.53], [10.357, 8.167, 6.587], [10.653, 9.217, 1.058], [1.826, 7.654, 2.75], [0.295, 5.107, 4.105], [7.372, 3.901, 8.495], [7.671, 3.039, 0.815], [6.495, 7.191, 1.994], [1.655, 7.975, 10.879], [9.207, 0.855, 10.888], [4.323, 2.387, 2.842], [7.512, 9.58, 0.957], [0.898, 9.942, 3.67], [1.219, 0.213, 0.016], [5.659, 5.946, 7.864], [8.416, 5.478, 3.536], [7.324, 5.986, 10.558], [2.734, 10.428, 1.852], [5.6, 9.345, 2.845], [5.735, 0.526, 1.736], [8.014, 8.638, 6.452], [8.715, 6.354, 8.113], [6.677, 0.315, 9.748], [0.246, 4.339, 6.641], [9.248, 7.057, 1.368], [10.107, 10.538, 5.787], [1.612, 1.475, 3.764], [6.787, 3.161, 3.579], [5.722, 3.913, 6.046], [6.478, 0.254, 4.512], [5.346, 3.749, 0.845], [0.402, 1.818, 8.764], [10.854, 8.173, 8.984], [9.143, 10.381, 3.678], [4.103, 8.105, 1.198], [4.453, 10.327, 10.506], [9.151, 10.355, 8.477], [1.702, 4.043, 10.297], [4.4, 8.007, 7.885], [9.977, 4.114, 1.788], [0.453, 1.567, 6.035], [10.237, 5.892, 10.118], [9.187, 1.988, 7.176], [8.012, 1.203, 2.316], [9.56, 3.605, 10.236], [5.522, 8.819, 5.602], [2.01, 7.183, 8.26], [6.662, 6.605, 5.546]], "Ti": [[9.858, 3.109, 5.991], [1.086, 8.439, 7.329], [5.665, 3.878, 7.863], [0.771, 10.47, 1.685], [0.091, 4.447, 0.15], [9.23, 8.891, 4.968]]}}, "run_times": ["melt and quench on the learned potential PET-MAD-S 1.6 (with VASP's single points, to correct its pressure), 6 runs (98 to 102 atoms): 8,250 to 10,316 s each on 4 vCPUs (AMD EPYC, Intel Xeon).", "r²SCAN+rVV10 relaxation in VASP, 6 runs (98 to 102 atoms): 716 to 2,489 s each on 16 vCPUs (AMD EPYC, Intel Xeon).", "r²SCAN response to a field in VASP, 4 runs (98 to 102 atoms): 3,733 to 5,244 s each on 16 vCPUs (AMD EPYC).", "r²SCAN response to a field in VASP (again, by damped steps, as the Born charges had missed their sum rule), 2 runs (102 atoms): 3,082 to 5,556 s each on 16 vCPUs (AMD EPYC, Intel Xeon).", "r²SCAN+rVV10 force constants in VASP, 4 runs (98 to 102 atoms): 794 to 1,407 s each on 16 vCPUs (AMD EPYC).", "r²SCAN+rVV10 elastic constants in VASP, 6 runs (98 to 102 atoms): 1,064 to 1,826 s each on 16 vCPUs (AMD EPYC, Intel Xeon).", "HSE06 levels in VASP, 4 runs (98 to 102 atoms): 271 to 445 s each on 16 vCPUs (AMD EPYC, Intel Xeon).", "r²SCAN optical spectrum in VASP, 4 runs (98 to 102 atoms): 836 to 1,315 s each on 16 vCPUs (AMD EPYC)."]}